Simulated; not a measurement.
{"formula": "LiSn3Cl7", "space_group": "C222_1", "property": "Mössbauer parameters", "of": {"nucleus": "119Sn"}, "method": {"name": "r²SCAN+rVV10", "program": "dft", "known_error": "In our tests its isomer shifts missed 27 measured ones by 0.12 mm/s on average, and its splittings were typically a quarter off, and too large for tin(II)."}, "notes": ["The parameters are for atoms at rest. Velocities are for the γ ray of 23.87 keV. The splitting has the sign of eQVzz, for the excited level's tabulated quadrupole moment Q of −132 mb (Stone, IAEA, INDC(NDS)-0833, 2021). A site's number counts its element's sites in the structure's order.", "The isomer shift is against CaSnO₃ or SnO₂, from the density at the nucleus by a straight line that is fitted to the measured shifts of 27 sites. How well it ranks similar crystals hasn't been tested.", "Spin–orbit coupling is left out, which can move the gradients at and beside Sn. In our tests it moved some heavy elements' by next to nothing, and Bi's in Bi₂Se₃ by over half.", "The remaining notes are on the crystal's structure and ground state.", "The gap of a halide in r²SCAN+rVV10 is typically 25 to 35% too narrow, by our tests.", "With spin–orbit coupling a gap in r²SCAN+rVV10 is usually too narrow, so it needn't be nearer the real one than the gap without."], "values": {"sites": {"Sn1": {"isomer_shift_mm_per_s": 4.09, "quadrupole_splitting_mm_per_s": 0.84, "Vzz_1e21_V_per_m2": -9.31, "asymmetry": 0.73, "Vzz_axis": "along a"}, "Sn2": {"isomer_shift_mm_per_s": 4.1, "quadrupole_splitting_mm_per_s": 0.93, "Vzz_1e21_V_per_m2": -11.1, "asymmetry": 0.23, "Vzz_axis": "at 14° to its shortest bond (to Cl)"}}, "mean_isomer_shift_mm_per_s": 4.09}, "structure": {"cell": {"a": 9.861, "b": 13.188, "c": 9.389}, "sites": [["Li", "4a", 0.0077, 0, 0], ["Sn", "4a", 0.5733, 0, 0], ["Sn", "8c", 0.2107, 0.2048, 0.2041], ["Cl", "4b", 0, 0.0628, 0.25], ["Cl", "4b", 0, 0.3335, 0.25], ["Cl", "4b", 0, 0.6119, 0.25], ["Cl", "8c", 0.1676, 0.1404, 0.95], ["Cl", "8c", 0.2168, 0.1173, 0.5542]], "relaxed_in": "r²SCAN+rVV10", "starting_structure": "a calculated one from the Alexandria database"}, "ground_state": {"method": "r²SCAN+rVV10", "program": "dft", "energy_above_hull_meV_per_atom": 65, "magnetic_order": "none"}, "notes_on_the_results": {"notes": ["By Löwdin's projections, Sn1's valence shell holds 1.93 s and 1.31 p electrons, of which the p orbital along the axis of Vzz holds 0.47 electrons, and the two across it 0.42 each on average; Sn2's valence shell holds 1.92 s and 1.34 p electrons, of which the p orbital along the axis of Vzz holds 0.50 electrons, and the two across it 0.42 each on average. These counts move charge from anions to cations, so they compare only between sites with like neighbours, and to about 0.03 electron. In our tests an imbalance of under 0.2 electron followed the gradient poorly. In a few test crystals an s electron was worth about +3.6 mm/s of shift, and a p electron −0.4."]}, "run_times": {"this_property": ["r²SCAN+rVV10 single point with electric field gradients (22 atoms, 60 k-points): 21 s on 16 vCPUs (Intel Xeon).", "r²SCAN+rVV10 single point (22 atoms, 60 k-points): 80 s on 16 vCPUs (Intel Xeon).", "Together these used 27 vCPU-minutes."]}}